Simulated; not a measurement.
{"formula": "Hf3GeO8", "space_group": "P-43m", "property": "point defect", "of": {"defect": "interstitial H"}, "method": {"name": "r²SCAN supercell at one k-point, searched from several starting structures in PBEsol, corrected for its size, and set against HSE06's band edges", "program": "VASP 6.6.1, with our DFT code for the band edges and the permittivity, and pydefect 0.10.1 for the correction", "known_error": "Hydrogen's levels were 0.07 eV from measured ones on average in eight semiconductors, though in wide gaps it came out deep where a shallow state is also seen; formation energies were 0.5 eV off for Schottky and Frenkel pairs, nearly all in halides, and a like calculation of neutral oxygen vacancies was 0.8 eV off."}, "notes": ["Charges from +1 to −1 were calculated, in a supercell of 96 atoms whose images lie 10.1 Å apart. There, at one mean-value k-point, away from Γ, VASP relaxed twelve defect structures with PBEsol, and then, with r²SCAN, the best at each charge that the defect held. A relaxation stops, often at its first step in the second functional, once it is predicted to gain under 4 meV more in the first or 8 meV in the second, and that gain is counted. One that runs out of steps may have up to 50 meV left. The size correction (after Kumagai and Oba) uses a static permittivity of 19.7.", "Only its likeliest places were calculated, so a lower one may have been missed. Only the nearest neighbours are listed, so longer bonds may be left out. HSE06 often makes so wide a gap too narrow, by a few tenths of an eV or, in the widest, by over 2 eV, so levels may lie further from one edge or both than is given, and one just inside the true gap may be missed. The edges' error also passes into the formation energies of charged states, and of those with a shallow or localised carrier.", "The remaining notes are on the crystal's structure and ground state.", "The gap in r²SCAN is typically 20 to 30% too narrow, by our tests."], "caution": "Some of these results are doubtful; see the notes after them.", "values": {"host_band_gap_eV": 6.1, "stable_charges": [1, -1], "transition_levels": [{"charges": "+1/-1", "above_valence_band_eV": 4.23, "below_conduction_band_eV": 1.88}], "formation_energy_with_fermi_level_at_valence_band_top_eV": {"+1": -1.92, "-1": 6.53}, "formation_energy_with_fermi_level_in_mid_gap_eV": 1.13, "growth_for_these_energies": {"favours_the_defect": "most", "chemical_potentials_from_elements_at_0_K_eV": {"H": -0.71}, "in_equilibrium_with": ["H₂ gas at 1000 K and 1 bar"]}}, "structure": {"cell": {"a": 5.036}, "sites": [["Hf", "3c", 0, 0.5, 0.5], ["Ge", "1a", 0, 0, 0], ["O", "4e", 0.2043, 0.2043, 0.2043], ["O", "4e", 0.6997, 0.6997, 0.6997]], "relaxed_in": "r²SCAN", "starting_structure": "a calculated one from the Alexandria database"}, "ground_state": {"method": "r²SCAN", "program": "our DFT code", "energy_above_hull_meV_per_atom": 13, "magnetic_order": "none"}, "notes_on_the_results": {"notes": ["Aligned by the mean electrostatic potential, HSE06's valence-band top lies 0.74 eV below r²SCAN's, and its conduction-band bottom 0.50 eV above r²SCAN's, whose gap is 4.86 eV with the supercell's settings. These values leave out spin–orbit coupling, which hardly changes the ground state's gap. Unless it is said below, a deep level stays put while those edges move, so its depth changes by that edge's shift.", "The level (+1/−1) takes more than one electron at once (negative U), and there the charge 0 lies 1.28 eV higher.", "At a charge of +1, it has 1 O at 1.01 Å. At a charge of −1, it has 2 Hf at 2.11 Å, 7 O at 2.10 to 2.42 Å and 1 Ge at 2.55 Å.", "With the Fermi level at the valence-band top, the formation energy is 3.59 eV at a charge of 0. By these runs that charge is never stable.", "H₂ is taken as no richer than at 1000 K and 1 bar, and all else is at 0 K. Steam and hydrogen's other gaseous compounds are counted only as solids at 0 K, so in a crystal that hydrogen reduces easily the true formation energy is higher. With the Fermi level less than 1.92 eV above the valence-band top its energy is below zero, so it would form until it had pushed the Fermi level back.", "Another form of this crystal is 1 meV per atom lower, so this one may be unstable to a distortion that this supercell can't hold."]}, "run_times": {"this_property": ["Our DFT code, r²SCAN single point (12 atoms, 5×5×5 k-mesh): 7 s on 4 vCPUs (AMD EPYC).", "Our DFT code, HSE06 single point with band energies (12 atoms, 54 k-points, bands at 1 k-point): 20 s on 16 vCPUs (AMD EPYC).", "Our DFT code, r²SCAN single point with band energies (12 atoms, 128 k-points, bands at 4 k-points): 7 s on 4 vCPUs (AMD EPYC).", "Our DFT code, r²SCAN DFPT Γ-point phonons, permittivity and Born charges with their ground state (12 atoms, 5×5×5 k-mesh, further k-points of its own for the field's response): 22 s on 16 vCPUs (AMD EPYC).", "pydefect, finite-size charge corrections, 18 runs: 2 to 4 s each on 4 vCPUs, summing to 52 s.", "Its runs, timed or not, include those on the perfect crystal, and any on an element, but not those behind its hull of competing phases."]}}